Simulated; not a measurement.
{"formula": "LaCuOSe", "space_group": "P4/nmm", "property": "point defect", "of": {"defect": "La vacancy"}, "method": {"name": "HSE06 supercell at one k-point, with the atoms held where r²SCAN left them after a search in PBEsol, and corrected for its size", "program": "VASP 6.6.1, with our DFT code for the band gap and the permittivities, and pydefect 0.10.1 for the correction", "known_error": "This sort of defect wasn't checked systematically, but donors' levels deeper than 0.1 eV were 0.3 eV from measured ones on average, and anion vacancies' 0.5 eV."}, "notes": ["Charges from +1 to −3 were calculated, in a supercell of 64 atoms whose images lie 11.5 Å apart. There, at one mean-value k-point, away from Γ, VASP relaxed 25 defect structures with PBEsol, and then, with r²SCAN, the best at each charge that the defect held. A relaxation stops, often at its first step in the second functional, once it is predicted to gain under 4 meV more in the first or 8 meV in the second, and that gain is counted. One that runs out of steps may have up to 50 meV left. The size correction (after Kumagai and Oba) uses a static permittivity of 17 to 21 by axis.", "At a charge of −1 or above, the vacancy's holes can bond the anions around it in many ways. So further starting structures brought those anions together, or moved one towards the empty site. The most promising new structures, if any, were also relaxed in r²SCAN, and count where it finds them clearly lower. A still lower one isn't ruled out. Much of the conduction-band bottom lies on La, whose 4f levels r²SCAN misplaces, so the defect's levels are less sure than usual.", "The remaining notes are on the crystal's structure and ground state.", "r²SCAN puts Cu's and Ag's filled d levels too high, so such a compound's gap is typically 0.6 to 1.1 eV too narrow, and can close."], "caution": "Some of these results are doubtful; see the notes after them.", "structure": {"origin_choice": 2, "cell": {"a": 4.057, "c": 8.815}, "sites": [["La", "2c", 0.25, 0.25, 0.3596], ["Cu", "2a", 0.75, 0.25, 0], ["O", "2b", 0.75, 0.25, 0.5], ["Se", "2c", 0.25, 0.25, 0.8331]], "relaxed_in": "r²SCAN", "starting_structure": "a measured one from the Crystallography Open Database"}, "values": {"host_band_gap_eV": 2.71, "stable_charges": null, "transition_levels": [{"charges": "0/-1", "above_valence_band_eV": null, "below_conduction_band_eV": null}, {"charges": "-1/-2", "above_valence_band_eV": null, "below_conduction_band_eV": null}, {"charges": "-2/-3", "above_valence_band_eV": null, "below_conduction_band_eV": null}]}, "ground_state": {"method": "r²SCAN", "program": "our DFT code", "energy_above_hull_meV_per_atom": 0, "magnetic_order": "none"}, "notes_on_the_results": {"notes": ["VASP then ran HSE06 on three of the defect's structures and on the perfect cell, with the atoms held. Those are the states that were stable in r²SCAN or might become so, and the hybrid hasn't tested any other charge. The valence-band top is the perfect cell's highest level, moved by r²SCAN's step from its k-point to the true top, and the gap of 2.7 eV is HSE06's by our DFT code.", "As the Fermi level rises through the gap, the defect's charge seems to go from 0 to −1, then −2, then −3. (0/−1) isn't settled: at a charge of 0, a further hole may well be held like the one before it, but this method can't show by how much. (−1/−2) isn't settled: at a charge of −1, a further hole may well be held like the one before it, but this method can't show by how much. (−2/−3) isn't settled: at a charge of −2, no state was found that holds its hole, but with a calculated band mass of 1 free-electron masses that would be bound too tightly for a hydrogen-like model. It isn't known whether the defect can turn positive.", "Counting from the valence-band top, the study from r²SCAN's energies, in the same gap, has (0/−1) not settled; (−1/−2) not settled; (−2/−3) not settled. Not all of that study's levels are settled.", "At a charge of −3, its 4 nearest O (at first 2.38 Å away) move about 0.25 Å outwards.", "In HSE06 some of the charge is in a band at a charge of −2, so that state is left out.", "These further numbers aren't settled. A state at a charge of −2 isn't counted, since some of the charge is in a band. If it is counted, then by HSE06's own states, at +1, −2 and −3, (−2/−3) lies 0.35 eV above the valence-band top. The energy of so spread a hole depends on the cell. At its one k-point, the perfect crystal's highest filled level lies 0.11 eV below the valence-band top, and the hole gains up to 0.11 eV by exchange with itself.", "HSE06 often makes so wide a gap too narrow, by a few tenths of an eV or, in the widest, by over 2 eV, so levels may lie further from one edge or both than is given, and one just inside the true gap may be missed."]}, "run_times": {"this_property": ["Our DFT code, r²SCAN single point (8 atoms, 64 k-points): 8 s on 4 vCPUs (AMD EPYC).", "Our DFT code, HSE06 single point with band energies (8 atoms, 64 k-points, bands at 2 k-points): 39 s on 16 vCPUs (AMD EPYC).", "Our DFT code, r²SCAN single point with band energies (8 atoms, 128 k-points, bands at 4 k-points): 8 s on 4 vCPUs (AMD EPYC).", "Our DFT code, r²SCAN DFPT Γ-point phonons, permittivity and Born charges with their ground state (8 atoms, 100 k-points, further k-points of its own for the field's response): 32 s on 16 vCPUs (AMD EPYC).", "pydefect, finite-size charge corrections, 29 runs: 2 to 3 s each on 4 vCPUs, summing to 60 s.", "Its runs, timed or not, include those on the perfect crystal, and the semilocal search for the defect's structures."]}}